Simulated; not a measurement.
{"film": "amorphous Ta₃N₅", "guest": "Bi", "method": "Plane-wave PAW DFT in our DFT code, at Γ, in fixed periodic cells with one added atom of the guest. Many starts were proposed by a learned potential, and r²SCAN found every structure here, with a cutoff of 330 eV, coarse grids and a held total spin. Energies are single points at those structures, with a free spin and the program's search for lower electronic states, in r²SCAN, r²SCAN+rVV10 and PBEsol at 570 eV, and in HSE06 and DD-PBE0 at 510 eV. (The cutoffs are smooth, and the program's warnings quote their upper ends, 10% higher.) Another method may prefer another site, spin or path than r²SCAN's. DD-PBE0 is PBE0 with 1/ε∞ of exact exchange, here 0.11. A full shell with a wide gap was tested for a magnetic state only in r²SCAN. There is no spin–orbit coupling, and no thermal or zero-point term. A cell's highest filled and lowest empty Kohn–Sham levels are given where they lie at the guest, shifted for its images, which can put them outside the gap.", "cells": "The film is modelled by 5 periodic cells, with no surface, which were chosen from 8 for a low energy and a wide gap. They were quenched from the melt, with springs to keep hot anions from pairing: 3 by the learned potential NEP89, under 1 GPa, at a median of about 40 K/ps and 2 by the learned potential PET-MAD-S 1.6 at a median of about 300 K/ps. The learned potential PET-MAD-S 1.6 then annealed each briefly and kept whichever of 230 or more local disturbances lowered it, and r²SCAN+rVV10 relaxed it to zero stress. This record uses 2 of them.", "check_against_measurements": "We found no measured energy of solution or charge level to check these against. Ten ions' bonds in silica, two silicate glasses and As₂Se₃ were a mean of 3.7% from those in X-ray absorption, and mostly too long, which missed our mark of 3%. The measured ions have compensating charges nearby, which these lack, and six are in a glass of another composition.", "known_errors": "Cells scatter by a median 0.14 eV, and in 10 trials another seed's first search moved the stablest energy by a mean of 0.15 eV (each about 6% of a typical one), and at worst by 0.65 eV. In cells four times as large, 9 energies at charge +1 moved by a mean of 0.02 eV (about 1%), 16 at +2 by 0.10 eV (2%), and 10 at higher charges by 0.25 eV (5%), and at worst by 0.53 eV. About a tenth of charged sites have a potential that is centred away from the guest, and can be further off. VASP's r²SCAN, at the same structures, differed from 21 energies of solution by a mean of 0.04 eV (1.5%). A search twice as hard found a site over 0.1 eV lower for 16 of 81 charges, and ended that much higher for 3. Real films have rarer and deeper sites, and other defects, than a few small cells do, and their density may differ.", "film_alone": {"atoms_in_a_cell": {"N": 70, "Ta": 42}, "density_g_per_cm3": 10.28, "r²SCAN_permittivity_at_Γ_as_a_median_of_three_cells": {"static": 42.15, "optical": 8.98}, "gap_at_Γ_eV": {"r²SCAN": 1.71, "r²SCAN+rVV10": 1.7, "PBEsol": 1.41, "HSE06": 2.33, "DD-PBE0": 2.14}}, "definitions": "An energy of solution is that of moving one atom from its own crystal (rhombohedral Bi, relaxed in each semilocal method on a dense mesh), or from the vacuum, to the lowest site found in a cell. Any electrons go to or from the middle of that method's gap. A real contact sets another Fermi level, and each eV higher adds the charge × 1 eV, so a negative energy needn't mean that the metal dissolves. A charge is the whole cell's, and needn't be the guest's oxidation state. Its images are corrected by Kumagai and Oba's scheme. Charges from −1 to +5 were tried. A learned potential relaxed over 100 starts in a cell, in its voids and its bonds, and at each charge r²SCAN relaxed the lowest few and some others. The guest replaces no atom, so a slow reaction with the film could end lower. A charge has values only if r²SCAN leaves no loose electron, hole or spin in the film in at least half of the cells, though the film's own bonds may take up or give a pair of electrons. A level under 0 or over the gap lies in a band. Two of the film's atoms count as bonded up to 0.33 Å over their covalent radii's sum, unless both are Si, Ge, B or P and they share two or more N, O or C neighbours. A bond is listed as broken or made only if their distance also changes by over 0.5 Å, and a metal's contacts with metals, Si or Ge aren't listed.", "stablest_charge_at_mid-gap": {"r²SCAN": "+3", "r²SCAN+rVV10": "+3", "PBEsol": "+3", "HSE06": "+3", "DD-PBE0": "+3"}, "its_mean_energy_of_solution_eV": {"from_its_crystal": {"r²SCAN": -0.71, "r²SCAN+rVV10": -1.11, "PBEsol": -1.4}, "from_the_free_atom": {"r²SCAN": -2.99, "r²SCAN+rVV10": -3.65, "PBEsol": -4.3, "HSE06": -3.52, "DD-PBE0": -3.27}}, "references'_moments_μB": {"the_free_atom": 3.0}, "methods_agree_on": {"the_sign_from_its_crystal": true, "the_sign_from_the_free_atom": true}, "by_charge": {"+3": {"mean_from_its_crystal_eV": {"r²SCAN": -0.71, "r²SCAN+rVV10": -1.11, "PBEsol": -1.4}, "mean_from_the_free_atom_eV": {"r²SCAN": -2.99, "r²SCAN+rVV10": -3.65, "PBEsol": -4.3, "HSE06": -3.52, "DD-PBE0": -3.27}, "r²SCAN_lowest_sites": {"cell 1": {"from_its_crystal_eV": -0.38, "charge_correction_in_that_eV": 0.3, "film's_bonds_changed": {"broken": {"Ta–N": 1}, "made": {"Ta–N": 1}}, "neighbours_Å": "N 2.26, N 2.28, N 2.60, N 2.60, N 2.64", "guest's_Bader_charge_e": 1.71, "cell's_moment_μB": 0, "atoms_within_3.6_Å_of_the_guest_xyz": "N -2.20 -0.43 -0.21; N -0.23 -0.66 2.17; N -1.38 2.15 -0.48; N 2.18 1.22 -0.74; N -0.67 -2.55 0.11; N -0.21 -1.43 -2.45; N 2.12 -2.03 -0.47; Ta -2.86 1.33 0.55; Ta -2.17 -1.35 -2.08; Ta 0.37 -2.59 2.00; Ta 3.22 -0.50 -0.75; N -2.23 1.46 2.36; Ta -2.66 -2.16 1.06"}, "cell 2": {"from_its_crystal_eV": -1.04, "charge_correction_in_that_eV": 0.15, "film's_bonds_changed": {"broken": {"Ta–N": 27}, "made": {"Ta–N": 33}}, "neighbours_Å": "N 2.19, N 2.26, N 2.27, N 2.48", "guest's_Bader_charge_e": 1.75, "cell's_moment_μB": 0, "atoms_within_3.6_Å_of_the_guest_xyz": "N -0.63 -1.53 1.44; N 0.09 -2.00 -1.06; N -2.04 0.57 -0.84; N 1.46 0.94 1.77; N -0.91 2.23 2.12; N 2.81 -1.71 0.04; Ta -0.94 -3.19 0.36; Ta 3.30 0.22 1.21"}}}}, "charges_with_no_value": {"−1": "In r²SCAN an electron lies in the film, away from the guest, in most or all of the cells.", "0": "In r²SCAN an electron lies in the film, away from the guest, in most or all of the cells.", "+1": "In r²SCAN an electron lies in the film, away from the guest, in most or all of the cells.", "+2": "In r²SCAN an electron lies in the film, away from the guest, in most or all of the cells.", "+4": "In r²SCAN an electron lies in the film, away from the guest, in most or all of the cells.", "+5": "In r²SCAN a hole lies in the film, or in a new bond between its anions, in most or all of the cells."}, "doubts": ["Some of these results are doubtful; see the notes after them."], "notes_on_the_results": {"doubts": ["At charge +3, the cells' sites rank quite differently in PBEsol than in r²SCAN, so the mean there is probably too high, and its levels unsure."]}, "run_times": ["the guest's starting places, by geometry alone, 2 runs: 6 to 7 s each on 4 vCPUs (AMD EPYC 9755).", "relaxations with a learned potential, and not DFT, 28 runs (113 atoms): 3 to 22 s each on one shared H100.", "relaxations at each charge, in r²SCAN at the searches' cutoff, in our DFT code, 2 runs (113 atoms): 86 to 93 s each on one H100.", "single points in r²SCAN, then r²SCAN+rVV10, then PBEsol, with the search for lower states, in our DFT code, 4 runs (112 to 113 atoms): 168 to 458 s each on 8 vCPUs (AMD EPYC, AMD EPYC 9755).", "single points in HSE06, then DD-PBE0, with the search for lower states, in our DFT code, 2 runs (112 atoms): 21 to 22 s each on one H200.", "single points in HSE06, then DD-PBE0, with the search for lower states, in our DFT code, 2 runs (113 atoms): 29 to 44 s each on one H100.", "relaxations of the film with the guest taken out, in r²SCAN at the searches' cutoff, in our DFT code, 2 runs (112 atoms): 99 to 149 s each on 4 vCPUs (AMD EPYC 9755).", "relaxations at each charge, in r²SCAN at the searches' cutoff, in our DFT code: 3 s on 4 vCPUs (AMD EPYC 9755).", "single points in r²SCAN, with the search for lower states, in our DFT code (112 atoms): 160 s on 8 vCPUs (AMD EPYC 9755).", "the free atom in r²SCAN, in our DFT code (1 atoms): 50 s on 8 vCPUs (AMD EPYC).", "the free atom in r²SCAN+rVV10, in our DFT code (1 atoms): 84 s on 8 vCPUs (AMD EPYC).", "the free atom in PBEsol, in our DFT code (1 atoms): 26 s on 8 vCPUs (AMD EPYC).", "the free atom in HSE06, in our DFT code (1 atoms): 40 s on 8 vCPUs (AMD EPYC).", "the free atom in DD-PBE0, in our DFT code (1 atoms): 36 s on 8 vCPUs (AMD EPYC 9755).", "the guest's own crystal, relaxed in r²SCAN, in our DFT code (2 atoms): 26 s on 8 vCPUs (AMD EPYC).", "the guest's own crystal, relaxed in r²SCAN+rVV10, in our DFT code (2 atoms): 35 s on 8 vCPUs (AMD EPYC).", "the guest's own crystal, relaxed in PBEsol, in our DFT code (2 atoms): 16 s on 8 vCPUs (AMD EPYC)."]}